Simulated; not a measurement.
{"pair": "Cl–Cl", "atomic_numbers": [17, 17], "series": ["Short-range repulsion between Cl and another atom", "Short-range repulsion between two atoms of one element"], "about": "The energy of two neutral atoms as they're pushed together, over that of the separate atoms in the same method. It sets how an ion scatters and slows in plasma etching, sputtering and implantation. Each value is that of the lowest electronic state found with the nuclei at rest. A real collision can be too fast to stay in that state, and can eject electrons, and in a solid the neighbours change the last few eV.", "method": "All-electron calculations in PySCF, spin-unrestricted, with scalar relativity (spin-free X2C), Gaussian nuclei, density fitting and no spin–orbit coupling. The basis is Dyall's uncontracted all-electron triple-zeta one, to which we added even-tempered diffuse functions, and d and f functions in its gaps. It has no counterpoise correction. Of the functionals, r²SCAN is the main one, and only ωB97M-V has a term for dispersion.", "search": "At each distance r²SCAN searched the spins and the numbers of filled σ, π, δ and φ orbitals, in the like double-zeta basis, with real orbitals and the symmetry C2v. It moved one electron at a time, tried the neighbouring distances' configurations and orbitals, and tried opposite spins on the two atoms. The other methods ranked up to twelve of its configurations within 2 eV of its lowest, in that basis. Its own lowest few and each of theirs were then run in the triple-zeta basis, where each method gives its lowest. They all start from r²SCAN's orbitals, so they can miss a state that it puts higher or lacks, as where Hartree–Fock would part the two spins further, or slide into another of the same symmetry. No solution's stability was tested, so one may be a saddle point, and too high. For each free atom, up to eight within 2 eV were run in every method. A d-block atom was also run from every high-spin filling of its s and d orbitals, and of their hybrids. Under about 100 eV, Hartree–Fock then made a like search of its own for the pair, and gives the lower of its two results. MP2 and CCSD(T) weren't run on that search's states.", "correlated_methods": "CCSD(T) is unrestricted MP2 in the triple-zeta basis, plus the difference between CCSD(T) and MP2 in the double-zeta one, without its highest empty orbitals. For the pair it's the lowest over the configurations that are lowest in r²SCAN, ωB97M-V or MP2. A run with an amplitude over 0.6 has broken down, and isn't counted, for the pair or for an atom. CCSD(T) also needs the same Hartree–Fock determinant in both bases. So under 100 eV it isn't given where a jump in the difference between their MP2 correlation energies suggests otherwise, as at about 0.2% of points. MP2 and CCSD(T) correlate all 34 electrons.", "formulas": "ZBL, Kr–C and Molière aren't calculations of this pair. They're the general screened Coulomb formulas that simulators of sputtering and implantation use, with the last two on Firsov's screening length, as in SDTrimSP's manual (Mutzke et al., report IPP 2019-02).", "numerical_checks": "A sample of 89 pairs was searched again, about twice as widely. Atoms with open d shells are the hardest to search, and there is one such atom in 39 of those pairs, and two in 14. Of the sample's 1845 distances, the second search was over 0.05 eV lower at 5 (at worst by 0.08 eV, for Mg–La at 2.2 Å, or 4% of its energy of 2.11 eV), and the first at 4 (at worst by 0.12 eV, for Br–Zr at 2 Å, or 7.1% of its energy of -1.67 eV). At 24 test geometries of 12 pairs, a much finer grid, exact integrals on the same density, and dropping fewer nearly dependent functions each moved r²SCAN's repulsion by at most 0.004 eV, and at most 0.7%.", "lab_check": "This sort of pair hasn't been checked against measurements, which we have only for pairs of noble gases. Pairs of noble gases missed our check against 26 curves of 14 pairs, which were fitted to the scattering of fast beams between 1954 and 1974, and mostly come from one review (Leonas, Sov. Phys. Usp. 15, 266 (1973)). At the middles of those curves, from 0.4 to 78 eV, r²SCAN's closest approach is off by a mean 5.4% (the mark was 5%, the signed mean is +3.7% and the worst 13%), CCSD(T)'s by 5.4% and the ZBL formula's by 9.7%. In its changes between pairs, of a mean 0.61 Å, r²SCAN is off by 21% (the mark was a third), with the right sign in 219 of the 222 over 0.1 Å.", "doubts": ["Some of these results are doubtful; see the notes after them."], "free_atoms_in_r²SCAN": {"Cl": {"spin": 1, "highest_filled_level_eV": -8.44}}, "energies_eV": [{"distance_Å": 0.15, "r²SCAN": 10256.3, "LDA": 10239.5, "PBE0": 10254.6, "ωB97M-V": 10259.5, "Hartree–Fock": 10267.9, "MP2": 10258.4, "CCSD(T)": 10259.6, "ZBL": 9892.4, "Kr–C": 10162.0, "Molière": 9742.3}, {"distance_Å": 0.2, "r²SCAN": 5892.0, "LDA": 5877.4, "PBE0": 5890.0, "ωB97M-V": 5894.0, "Hartree–Fock": 5899.9, "MP2": 5892.0, "CCSD(T)": 5892.9, "ZBL": 5721.0, "Kr–C": 5945.1, "Molière": 5732.1}, {"distance_Å": 0.25, "r²SCAN": 3727.4, "LDA": 3713.9, "PBE0": 3725.3, "ωB97M-V": 3728.7, "Hartree–Fock": 3734.2, "MP2": 3727.0, "CCSD(T)": 3727.8, "ZBL": 3591.3, "Kr–C": 3791.0, "Molière": 3701.9}, {"distance_Å": 0.3, "r²SCAN": 2566.2, "LDA": 2553.2, "PBE0": 2564.0, "ωB97M-V": 2567.1, "Hartree–Fock": 2573.6, "MP2": 2566.0, "CCSD(T)": 2566.7, "ZBL": 2381.7, "Kr–C": 2556.1, "Molière": 2547.9}, {"distance_Å": 0.35, "r²SCAN": 1821.6, "LDA": 1810.7, "PBE0": 1820.6, "ωB97M-V": 1822.6, "Hartree–Fock": 1831.6, "MP2": 1822.6, "CCSD(T)": 1824.0, "ZBL": 1644.7, "Kr–C": 1792.3, "Molière": 1835.6}, {"distance_Å": 0.4, "r²SCAN": 1290.7, "LDA": 1281.8, "PBE0": 1289.8, "ωB97M-V": 1291.3, "Hartree–Fock": 1298.0, "MP2": 1290.7, "CCSD(T)": 1291.8, "ZBL": 1172.3, "Kr–C": 1294.2, "Molière": 1367.4}, {"distance_Å": 0.45, "r²SCAN": 939.4, "LDA": 931.9, "PBE0": 938.7, "ωB97M-V": 939.9, "Hartree–Fock": 945.4, "MP2": 939.1, "CCSD(T)": 939.9, "ZBL": 857.1, "Kr–C": 956.4, "Molière": 1044.5}, {"distance_Å": 0.5, "r²SCAN": 704.0, "LDA": 697.6, "PBE0": 703.6, "ωB97M-V": 704.5, "Hartree–Fock": 709.2, "MP2": 703.6, "CCSD(T)": 704.3, "ZBL": 640.1, "Kr–C": 720.2, "Molière": 813.1}, {"distance_Å": 0.6, "r²SCAN": 427.0, "LDA": 421.9, "PBE0": 426.7, "ωB97M-V": 427.3, "Hartree–Fock": 431.6, "MP2": 426.7, "CCSD(T)": 427.0, "ZBL": 375.3, "Kr–C": 427.6, "Molière": 513.2}, {"distance_Å": 0.7, "r²SCAN": 279.0, "LDA": 275.3, "PBE0": 278.9, "ωB97M-V": 280.1, "Hartree–Fock": 283.2, "MP2": 279.5, "CCSD(T)": 279.9, "ZBL": 231.7, "Kr–C": 266.3, "Molière": 336.1}, {"distance_Å": 0.8, "r²SCAN": 187.9, "LDA": 184.9, "PBE0": 187.9, "ωB97M-V": 189.0, "Hartree–Fock": 191.9, "MP2": 188.6, "CCSD(T)": 188.9, "ZBL": 148.6, "Kr–C": 172.2, "Molière": 225.7}, {"distance_Å": 0.9, "r²SCAN": 123.2, "LDA": 120.1, "PBE0": 123.0, "ωB97M-V": 123.6, "Hartree–Fock": 127.6, "MP2": 122.9, "CCSD(T)": 123.5, "ZBL": 98.21, "Kr–C": 114.7, "Molière": 154.2}, {"distance_Å": 1.0, "r²SCAN": 77.14, "LDA": 74.51, "PBE0": 76.96, "ωB97M-V": 77.46, "Hartree–Fock": 80.94, "MP2": 76.85, "CCSD(T)": 77.44, "ZBL": 66.44, "Kr–C": 78.21, "Molière": 106.8}, {"distance_Å": 1.1, "r²SCAN": 46.86, "LDA": 44.67, "PBE0": 46.73, "ωB97M-V": 47.14, "Hartree–Fock": 50.13, "MP2": 46.67, "CCSD(T)": 47.21, "ZBL": 45.83, "Kr–C": 54.34, "Molière": 74.72}, {"distance_Å": 1.2, "r²SCAN": 27.61, "LDA": 25.76, "PBE0": 27.52, "ωB97M-V": 27.85, "Hartree–Fock": 30.44, "MP2": 27.48, "CCSD(T)": 27.97, "ZBL": 32.16, "Kr–C": 38.32, "Molière": 52.73}, {"distance_Å": 1.3, "r²SCAN": 15.51, "LDA": 13.92, "PBE0": 15.44, "ωB97M-V": 15.7, "Hartree–Fock": 18.0, "MP2": 15.41, "CCSD(T)": 15.85, "ZBL": 22.9, "Kr–C": 27.35, "Molière": 37.48}, {"distance_Å": 1.4, "r²SCAN": 7.964, "LDA": 6.555, "PBE0": 7.898, "ωB97M-V": 8.103, "Hartree–Fock": 10.18, "MP2": 7.875, "CCSD(T)": 8.263, "ZBL": 16.53, "Kr–C": 19.72, "Molière": 26.8}, {"distance_Å": 1.5, "r²SCAN": 3.302, "LDA": 2.023, "PBE0": 3.237, "ωB97M-V": 3.388, "Hartree–Fock": 5.312, "MP2": 3.218, "CCSD(T)": 3.562, "ZBL": 12.08, "Kr–C": 14.33, "Molière": 19.26}, {"distance_Å": 1.6, "r²SCAN": 0.477, "LDA": -0.712, "PBE0": 0.413, "ωB97M-V": 0.515, "Hartree–Fock": 2.343, "MP2": 0.399, "CCSD(T)": 0.703, "ZBL": 8.934, "Kr–C": 10.48, "Molière": 13.9}, {"distance_Å": 1.8, "r²SCAN": -2.069, "LDA": -3.147, "PBE0": -2.111, "ωB97M-V": -2.094, "Hartree–Fock": -0.328, "MP2": -2.116, "CCSD(T)": -1.887, "ZBL": 5.039, "Kr–C": 5.696, "Molière": 7.326}, {"distance_Å": 2.0, "r²SCAN": -2.58, "LDA": -3.598, "PBE0": -2.578, "ωB97M-V": -2.612, "Hartree–Fock": -0.808, "MP2": -2.578, "CCSD(T)": -2.423, "ZBL": 2.949, "Kr–C": 3.145, "Molière": 3.909}], "closest_approach": {"about": "The turning point of a head-on collision with that energy in the centre-of-mass frame, by interpolating each method's energies.", "values": [{"energy_eV": 1, "distance_Å": {"r²SCAN": 1.576, "LDA": 1.531, "PBE0": 1.574, "ωB97M-V": 1.578, "Hartree–Fock": 1.667, "MP2": 1.573, "CCSD(T)": 1.586, "ZBL": 2.443, "Kr–C": 2.397, "Molière": 2.445}, "formulas'_errors_in_%_of_r²SCAN's_distance": {"ZBL": 55.0, "Kr–C": 52.1, "Molière": 55.1}, "of_the_methods_but_Hartree–Fock": {"spread_in_%_of_r²SCAN's_distance": 3.5, "against_ZBL": "all stop the atoms closer together"}}, {"energy_eV": 3, "distance_Å": {"r²SCAN": 1.509, "LDA": 1.474, "PBE0": 1.507, "ωB97M-V": 1.511, "Hartree–Fock": 1.573, "MP2": 1.506, "CCSD(T)": 1.516, "ZBL": 1.993, "Kr–C": 2.016, "Molière": 2.085}, "formulas'_errors_in_%_of_r²SCAN's_distance": {"ZBL": 32.1, "Kr–C": 33.6, "Molière": 38.2}, "of_the_methods_but_Hartree–Fock": {"spread_in_%_of_r²SCAN's_distance": 2.8, "against_ZBL": "all stop the atoms closer together"}}, {"energy_eV": 10, "distance_Å": {"r²SCAN": 1.368, "LDA": 1.347, "PBE0": 1.367, "ωB97M-V": 1.37, "Hartree–Fock": 1.403, "MP2": 1.367, "CCSD(T)": 1.372, "ZBL": 1.562, "Kr–C": 1.615, "Molière": 1.702}, "formulas'_errors_in_%_of_r²SCAN's_distance": {"ZBL": 14.2, "Kr–C": 18.1, "Molière": 24.4}, "of_the_methods_but_Hartree–Fock": {"spread_in_%_of_r²SCAN's_distance": 1.8, "against_ZBL": "all stop the atoms closer together"}}, {"energy_eV": 30, "distance_Å": {"r²SCAN": 1.185, "LDA": 1.173, "PBE0": 1.184, "ωB97M-V": 1.186, "Hartree–Fock": 1.203, "MP2": 1.184, "CCSD(T)": 1.187, "ZBL": 1.22, "Kr–C": 1.272, "Molière": 1.366}, "formulas'_errors_in_%_of_r²SCAN's_distance": {"ZBL": 3.0, "Kr–C": 7.4, "Molière": 15.3}, "of_the_methods_but_Hartree–Fock": {"spread_in_%_of_r²SCAN's_distance": 1.2, "against_ZBL": "all stop the atoms closer together"}}, {"energy_eV": 100, "distance_Å": {"r²SCAN": 0.946, "LDA": 0.939, "PBE0": 0.945, "ωB97M-V": 0.946, "Hartree–Fock": 0.954, "MP2": 0.945, "CCSD(T)": 0.946, "ZBL": 0.896, "Kr–C": 0.935, "Molière": 1.018}, "formulas'_errors_in_%_of_r²SCAN's_distance": {"ZBL": -5.3, "Kr–C": -1.1, "Molière": 7.7}, "of_the_methods_but_Hartree–Fock": {"spread_in_%_of_r²SCAN's_distance": 0.7, "against_ZBL": "all stop the atoms farther apart"}}, {"energy_eV": 300, "distance_Å": {"r²SCAN": 0.682, "LDA": 0.679, "PBE0": 0.682, "ωB97M-V": 0.683, "Hartree–Fock": 0.686, "MP2": 0.683, "CCSD(T)": 0.683, "ZBL": 0.645, "Kr–C": 0.674, "Molière": 0.728}, "formulas'_errors_in_%_of_r²SCAN's_distance": {"ZBL": -5.4, "Kr–C": -1.2, "Molière": 6.7}, "of_the_methods_but_Hartree–Fock": {"spread_in_%_of_r²SCAN's_distance": 0.6, "against_ZBL": "all stop the atoms farther apart"}}, {"energy_eV": 1000, "distance_Å": {"r²SCAN": 0.4398, "LDA": 0.4385, "PBE0": 0.4397, "ωB97M-V": 0.4399, "Hartree–Fock": 0.4408, "MP2": 0.4397, "CCSD(T)": 0.4399, "ZBL": 0.4249, "Kr–C": 0.4424, "Molière": 0.4584}, "formulas'_errors_in_%_of_r²SCAN's_distance": {"ZBL": -3.4, "Kr–C": 0.6, "Molière": 4.2}, "of_the_methods_but_Hartree–Fock": {"spread_in_%_of_r²SCAN's_distance": 0.3, "against_ZBL": "all stop the atoms farther apart"}}, {"energy_eV": 3000, "distance_Å": {"r²SCAN": 0.2783, "LDA": 0.2777, "PBE0": 0.2782, "ωB97M-V": 0.2783, "Hartree–Fock": 0.2786, "MP2": 0.2782, "CCSD(T)": 0.2783, "ZBL": 0.2712, "Kr–C": 0.279, "Molière": 0.2773}, "formulas'_errors_in_%_of_r²SCAN's_distance": {"ZBL": -2.5, "Kr–C": 0.3, "Molière": -0.4}, "of_the_methods_but_Hartree–Fock": {"spread_in_%_of_r²SCAN's_distance": 0.2, "against_ZBL": "all stop the atoms farther apart"}}]}, "momentum_transfer_cross_section": {"about": "The classical scattering integral of 1 − cos θ over the impact area, at that energy in the centre-of-mass frame, by our own quadrature. A calculated curve counts only where it's positive, so the pair's attraction is left out. The nuclear stopping is the energy that the moving atom loses to one at rest, integrated over the impact area, and so is that area times half its loss in a head-on collision. It's for the elements' mean masses, and leaves out electronic stopping.", "values": [{"energy_eV": 100, "area_Å²": {"r²SCAN": 3.29, "LDA": 3.25, "PBE0": 3.29, "ωB97M-V": 3.3, "Hartree–Fock": 3.36, "MP2": 3.29, "CCSD(T)": 3.3, "ZBL": 3.07, "Kr–C": 3.36, "Molière": 3.95}, "formulas'_errors_in_%_of_r²SCAN's_area": {"ZBL": -6.8, "Kr–C": 1.9, "Molière": 20.0}, "nuclear_stopping": {"Cl on Cl": {"energy_in_the_laboratory_eV": 200, "eV_Å²": {"r²SCAN": 329.0, "ZBL": 307.0}}}}, {"energy_eV": 300, "area_Å²": {"r²SCAN": 1.92, "LDA": 1.9, "PBE0": 1.92, "ωB97M-V": 1.92, "Hartree–Fock": 1.94, "MP2": 1.92, "CCSD(T)": 1.92, "ZBL": 1.66, "Kr–C": 1.81, "Molière": 2.14}, "formulas'_errors_in_%_of_r²SCAN's_area": {"ZBL": -13.5, "Kr–C": -5.5, "Molière": 11.8}, "nuclear_stopping": {"Cl on Cl": {"energy_in_the_laboratory_eV": 600, "eV_Å²": {"r²SCAN": 575.0, "ZBL": 498.0}}}}, {"energy_eV": 1000, "area_Å²": {"r²SCAN": 0.829, "LDA": 0.823, "PBE0": 0.828, "ωB97M-V": 0.829, "Hartree–Fock": 0.834, "MP2": 0.829, "CCSD(T)": 0.829, "ZBL": 0.758, "Kr–C": 0.826, "Molière": 0.926}, "formulas'_errors_in_%_of_r²SCAN's_area": {"ZBL": -8.5, "Kr–C": -0.4, "Molière": 11.8}, "nuclear_stopping": {"Cl on Cl": {"energy_in_the_laboratory_eV": 2000, "eV_Å²": {"r²SCAN": 829.0, "ZBL": 758.0}}}}, {"energy_eV": 3000, "area_Å²": {"r²SCAN": 0.356, "LDA": 0.355, "PBE0": 0.356, "ωB97M-V": 0.357, "Hartree–Fock": 0.358, "MP2": 0.356, "CCSD(T)": 0.357, "ZBL": 0.33, "Kr–C": 0.354, "Molière": 0.366}, "formulas'_errors_in_%_of_r²SCAN's_area": {"ZBL": -7.3, "Kr–C": -0.6, "Molière": 2.6}, "nuclear_stopping": {"Cl on Cl": {"energy_in_the_laboratory_eV": 6000, "eV_Å²": {"r²SCAN": 1070.0, "ZBL": 991.0}}}}]}, "electronic_states": {"about": "In r²SCAN. The screening is the energy as a share of the bare nuclei's repulsion. The spin is the excess of electrons with one spin over those with the other, or 2S. Where S² is well over S(S + 1), the determinant mixes several spin states, and its spin needn't be the true ground state's. Other methods' spins are given where their lowest configuration's differs. A dipole is positive if the second atom's end is. The next configuration's energy is over the lowest's, and is given only where one that was run lies within 1 eV. It has to differ in its numbers of σ, π, δ or φ electrons, or of doubly filled orbitals.", "values": [{"distance_Å": 0.15, "screening": 0.37, "electrons": "17 σ, 13 π, 4 δ", "spin": 2, "S²": 2.0, "highest_filled_level_eV": -3.74, "spin_in_other_methods": {"LDA": 0, "ωB97M-V": 0, "CCSD(T)": 0}, "next_configuration_eV": 0.23, "starts_tried": 11}, {"distance_Å": 0.2, "screening": 0.283, "electrons": "17 σ, 13 π, 4 δ", "spin": 2, "S²": 2.0, "highest_filled_level_eV": -3.22, "spin_in_other_methods": {"LDA": 0, "ωB97M-V": 0, "CCSD(T)": 0}, "next_configuration_eV": 0.17, "starts_tried": 13}, {"distance_Å": 0.25, "screening": 0.224, "electrons": "17 σ, 13 π, 4 δ", "spin": 2, "S²": 2.0, "highest_filled_level_eV": -3.01, "spin_in_other_methods": {"LDA": 0, "ωB97M-V": 0, "MP2": 0, "CCSD(T)": 0}, "next_configuration_eV": 0.12, "starts_tried": 13}, {"distance_Å": 0.3, "screening": 0.185, "electrons": "17 σ, 13 π, 4 δ", "spin": 2, "S²": 2.0, "highest_filled_level_eV": -2.3, "spin_in_other_methods": {"ωB97M-V": 0, "Hartree–Fock": 0, "MP2": 0, "CCSD(T)": 0}, "next_configuration_eV": 0.32, "starts_tried": 13}, {"distance_Å": 0.35, "screening": 0.153, "electrons": "18 σ, 12 π, 4 δ", "spin": 0, "S²": 0.0, "highest_filled_level_eV": -9.27, "starts_tried": 6}, {"distance_Å": 0.4, "screening": 0.124, "electrons": "18 σ, 12 π, 4 δ", "spin": 0, "S²": 0.0, "highest_filled_level_eV": -8.01, "starts_tried": 6}, {"distance_Å": 0.45, "screening": 0.102, "electrons": "18 σ, 12 π, 4 δ", "spin": 0, "S²": 0.0, "highest_filled_level_eV": -6.96, "starts_tried": 5}, {"distance_Å": 0.5, "screening": 0.0846, "electrons": "18 σ, 12 π, 4 δ", "spin": 0, "S²": 0.0, "highest_filled_level_eV": -5.79, "starts_tried": 6}, {"distance_Å": 0.6, "screening": 0.0616, "electrons": "18 σ, 12 π, 4 δ", "spin": 0, "S²": 0.0, "highest_filled_level_eV": -3.53, "starts_tried": 10}, {"distance_Å": 0.7, "screening": 0.0469, "electrons": "18 σ, 14 π, 2 δ", "spin": 4, "S²": 6.01, "highest_filled_level_eV": -3.86, "next_configuration_eV": 0.79, "starts_tried": 18}, {"distance_Å": 0.8, "screening": 0.0361, "electrons": "18 σ, 14 π, 2 δ", "spin": 4, "S²": 6.01, "highest_filled_level_eV": -3.12, "next_configuration_eV": 0.71, "starts_tried": 21}, {"distance_Å": 0.9, "screening": 0.0266, "electrons": "18 σ, 16 π", "spin": 0, "S²": 0.0, "highest_filled_level_eV": -3.86, "starts_tried": 12}, {"distance_Å": 1.0, "screening": 0.0185, "electrons": "18 σ, 16 π", "spin": 0, "S²": 0.0, "highest_filled_level_eV": -4.07, "starts_tried": 7}, {"distance_Å": 1.1, "screening": 0.0124, "electrons": "18 σ, 16 π", "spin": 0, "S²": 0.0, "highest_filled_level_eV": -4.39, "starts_tried": 5}, {"distance_Å": 1.2, "screening": 0.00796, "electrons": "18 σ, 16 π", "spin": 0, "S²": 0.0, "highest_filled_level_eV": -4.78, "starts_tried": 5}, {"distance_Å": 1.3, "screening": 0.00485, "electrons": "18 σ, 16 π", "spin": 0, "S²": 0.0, "highest_filled_level_eV": -5.2, "starts_tried": 5}, {"distance_Å": 1.4, "screening": 0.00268, "electrons": "18 σ, 16 π", "spin": 0, "S²": 0.0, "highest_filled_level_eV": -5.62, "starts_tried": 5}, {"distance_Å": 1.5, "screening": 0.00119, "electrons": "18 σ, 16 π", "spin": 0, "S²": 0.0, "highest_filled_level_eV": -6.03, "starts_tried": 5}, {"distance_Å": 1.6, "screening": 0.000183, "electrons": "18 σ, 16 π", "spin": 0, "S²": 0.0, "highest_filled_level_eV": -6.42, "starts_tried": 5}, {"distance_Å": 1.8, "screening": -0.000895, "electrons": "18 σ, 16 π", "spin": 0, "S²": 0.0, "highest_filled_level_eV": -7.1, "starts_tried": 5}, {"distance_Å": 2.0, "screening": -0.00124, "electrons": "18 σ, 16 π", "spin": 0, "S²": 0.0, "highest_filled_level_eV": -7.62, "starts_tried": 7}]}, "convergence_with_the_basis": [{"distance_Å": 0.3, "r²SCAN_eV": {"double_zeta": 2592.4, "triple_zeta": 2566.2, "quadruple_zeta": 2564.4}, "triple_over_quadruple_in_%": 0.1}, {"distance_Å": 0.7, "r²SCAN_eV": {"double_zeta": 282.6, "triple_zeta": 279.0, "quadruple_zeta": 278.7}, "triple_over_quadruple_in_%": 0.1}, {"distance_Å": 1.2, "r²SCAN_eV": {"double_zeta": 28.26, "triple_zeta": 27.61, "quadruple_zeta": 27.57}, "triple_over_quadruple_in_%": 0.1}, {"distance_Å": 1.5, "r²SCAN_eV": {"double_zeta": 3.568, "triple_zeta": 3.302, "quadruple_zeta": 3.272}, "triple_over_quadruple_in_%": 0.9}], "against_VASP": {"about": "How close VASP's PAW files can come. These are other runs than those above: r²SCAN without spin and with Fermi smearing of 0.3 eV, for the pair and its atoms, so that both codes treat spin and occupations alike. The values are free energies. VASP had its PBE-made files, a cubic box of 11 Å and the stated cutoff. Its error is against PySCF with all electrons, and includes those of its frozen cores, its overlapping spheres, its cutoff and its box, and that of PySCF's basis. The box's reached 3.5% in tests with Cs, at 3 eV. VASP's error is given as a percentage only where the all-electron repulsion is over 3 eV. A null is a run that didn't converge or finish, as VASP's may not where its spheres overlap far.", "values": [{"distance_Å": 0.7, "all_electrons_eV": 280.1, "VASP_eV": {"Cl at 400 eV": 318.3, "Cl_h at 900 eV": 291.9}, "error_in_%": {"Cl at 400 eV": 13.6, "Cl_h at 900 eV": 4.2}}, {"distance_Å": 0.8, "all_electrons_eV": 188.9, "VASP_eV": {"Cl at 400 eV": 214.2, "Cl_h at 900 eV": 200.2}, "error_in_%": {"Cl at 400 eV": 13.4, "Cl_h at 900 eV": 6.0}}, {"distance_Å": 0.9, "all_electrons_eV": 123.5, "VASP_eV": {"Cl at 400 eV": 135.2, "Cl_h at 900 eV": 127.1}, "error_in_%": {"Cl at 400 eV": 9.5, "Cl_h at 900 eV": 2.9}}, {"distance_Å": 1.0, "all_electrons_eV": 77.46, "VASP_eV": {"Cl at 400 eV": 81.65, "Cl_h at 900 eV": 76.98}, "error_in_%": {"Cl at 400 eV": 5.4, "Cl_h at 900 eV": -0.6}}, {"distance_Å": 1.1, "all_electrons_eV": 47.18, "VASP_eV": {"Cl at 400 eV": 47.73, "Cl_h at 900 eV": 46.03}, "error_in_%": {"Cl at 400 eV": 1.2, "Cl_h at 900 eV": -2.4}}, {"distance_Å": 1.2, "all_electrons_eV": 27.93, "VASP_eV": {"Cl at 400 eV": 27.12, "Cl_h at 900 eV": 27.07}, "error_in_%": {"Cl at 400 eV": -2.9, "Cl_h at 900 eV": -3.1}}, {"distance_Å": 1.3, "all_electrons_eV": 15.83, "VASP_eV": {"Cl at 400 eV": 14.84, "Cl_h at 900 eV": 15.3}, "error_in_%": {"Cl at 400 eV": -6.3, "Cl_h at 900 eV": -3.4}}, {"distance_Å": 1.4, "all_electrons_eV": 8.285, "VASP_eV": {"Cl at 400 eV": 7.522, "Cl_h at 900 eV": 7.956}, "error_in_%": {"Cl at 400 eV": -9.2, "Cl_h at 900 eV": -4.0}}, {"distance_Å": 1.5, "all_electrons_eV": 3.623, "VASP_eV": {"Cl at 400 eV": 3.122, "Cl_h at 900 eV": 3.406}, "error_in_%": {"Cl at 400 eV": -13.8, "Cl_h at 900 eV": -6.0}}, {"distance_Å": 1.6, "all_electrons_eV": 0.797, "VASP_eV": {"Cl at 400 eV": 0.478, "Cl_h at 900 eV": 0.645}}, {"distance_Å": 1.8, "all_electrons_eV": -1.749, "VASP_eV": {"Cl at 400 eV": -1.896, "Cl_h at 900 eV": -1.83}}, {"distance_Å": 2.0, "all_electrons_eV": -2.266, "VASP_eV": {"Cl at 400 eV": -2.337, "Cl_h at 900 eV": -2.308}}]}, "notes_on_the_results": {"doubts": ["At 0.15, 0.2, 0.25, 0.3 Å a coupled-cluster amplitude is over 0.25, so one determinant describes the pair poorly, and MP2 and CCSD(T) are less sure there."]}, "run_times": ["a free atom's levels in PySCF, in r²SCAN and then Hartree–Fock, to choose its frozen core (1 atoms): 2 s on 16 vCPUs (AMD EPYC).", "all-electron runs of a free atom in PySCF: a search of its configurations in r²SCAN, and then LDA, PBE0, ωB97M-V, Hartree–Fock, MP2 and CCSD(T) (1 atoms): 9 s on 16 vCPUs (AMD EPYC).", "all-electron runs of the pair at each distance in PySCF: a search of its configurations in r²SCAN, and then LDA, PBE0, ωB97M-V, Hartree–Fock, MP2 and CCSD(T) (2 atoms): 1,914 s on 16 vCPUs (Intel Xeon).", "a search of the pair's configurations, in all-electron Hartree–Fock in PySCF (2 atoms): 54 s on 16 vCPUs (AMD EPYC).", "all-electron r²SCAN single points without spin in PySCF, of the pair and its atoms (2 atoms): 24 s on 16 vCPUs (AMD EPYC)."]}